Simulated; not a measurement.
{"formula": "KYbSiS4", "space_group": "P2_1", "property": "relaxed structure and ground state", "method": {"name": "r²SCANh", "program": "dft", "in_general": "The crystal is relaxed with density functional theory in a plane-wave PAW code, using r²SCANh, a hybrid of r²SCAN with a tenth of exact exchange, with spin. DFT starts from a learned potential's guess (PET-MAD or PET-OMat) where that lies near the starting structure, and from the starting structure too where the guess goes far. A few collinear magnetic orders are tried wherever a moment survives, and the relaxation keeps the starting symmetry unless such an order lowers it. All this is at 0 K, for perfectly ordered crystals, without zero-point energy, spin–orbit coupling, a Hubbard U or long-range dispersion forces. Here r²SCAN relaxes each crystal first and searches its magnetic orders. r²SCANh then relaxes it again on a coarser k-mesh, and its energy is corrected to the usual mesh by the change that r²SCAN shows between the two. That leaves an error of about 2 meV per atom in an insulator, and up to 20 in a metal. Where both functionals give a crystal no moments and a gap of over 0.15 eV, and r²SCAN shows that the coarser mesh displaces its structure, that is corrected in the same way."}, "notes": ["Yb's 4f electrons are in the valence. Functionals often place such levels poorly, and we haven't tested r²SCANh on them."], "structure": {"cell": {"a": 6.364, "b": 6.589, "c": 8.543, "beta": 107.3}, "sites": [["K", "2a", 0.2347, 0, 0.4359], ["Yb", "2a", 0.2667, 0.9728, 0.9485], ["Si", "2a", 0.2786, 0.5173, 0.1724], ["S", "2a", 0.0734, 0.5751, 0.9319], ["S", "2a", 0.0803, 0.518, 0.3291], ["S", "2a", 0.4783, 0.2477, 0.7821], ["S", "2a", 0.4741, 0.2512, 0.1963]], "relaxed_in": "r²SCANh", "starting_structure": "a measured one from the Crystallography Open Database", "before_relaxation": {"space_group": "P2_1", "cell": {"a": 6.316, "b": 6.557, "c": 8.571, "beta": 108.09}, "sites": [["K", "2a", 0.2301, 0, 0.4358], ["Yb", "2a", 0.2693, 0.9786, 0.9505], ["Si", "2a", 0.2821, 0.5157, 0.174], ["S", "2a", 0.0746, 0.5715, 0.931], ["S", "2a", 0.0833, 0.5148, 0.3298], ["S", "2a", 0.4751, 0.2507, 0.7815], ["S", "2a", 0.4825, 0.2515, 0.2002]]}}, "values": {"volume_Å3_per_atom": 24.43, "density_g_per_cm3": 3.58, "formation_energy_eV_per_atom": -1.555, "band_gap_eV": 1.17, "least_direct_gap_eV": 1.17, "magnetic_order": "antiferromagnetic", "net_spin_moment_μB_per_formula_unit": 0.0, "largest_atomic_spin_moment_μB": 0.87}, "measured": ["Measured at 298 K: a = 6.316 Å, b = 6.557 Å, c = 8.571 Å and β = 108.09° (Zeitschrift für Kristallographie - New Crystal Structures 220, 293, 2005; COD 8102900). The relaxed volume is 1.4% larger. In the measured cell, the relaxed fractional coordinates put every atom within 0.06 Å of its measured place."], "notes_on_the_results": {"notes": ["Relaxed KYbSiS₄: space group P2_1, 14 atoms in the primitive cell, 24.43 Å³ per atom, 3.58 g/cm³", "Neighbours: K has 8 S at 3.21 to 3.59 Å [1 more S at 4.22 Å]. Yb has 7 S at 2.73 to 2.88 Å. Si has 4 S (1 at 2.10 and 3 at 2.12 Å) [SiS₄ tetrahedron, angles 101 to 115°]. S1 has 1 Si at 2.12 Å, 2 Yb at 2.74 and 2.88 Å and 1 K at 3.21 Å. S2 has 1 Si at 2.10 Å, 1 Yb at 2.73 Å and 3 K (1 at 3.23, 1 at 3.37 and 1 at 3.59 Å). S3 and S4 have 1 Si at 2.12 Å, 2 Yb at 2.76 to 2.87 Å and 2 K at 3.33 to 3.54 Å. The shortest Yb–Si distance is 3.33 Å and K–Si 3.83 Å.", "DFT ends in this structure both from the starting structure and from a learned potential's guess.", "Formation energy: −1.555 eV per atom, from bcc K (space group Im-3m), fcc Yb (space group Fm-3m), Si (space group Fd-3m) and orthorhombic S₈ (space group Fddd).", "Magnetism: antiferromagnetic, with no net moment. Spins are opposed in half of the Yb–Yb pairs at 4.35 Å and in half at 4.99 Å. The spins form (011) layers 2.0 to 3.1 Å apart, two up and two down. The moments within atomic spheres, whose radii are about 0.4 of each atom's shortest bond and so grow with it, are Yb ±0.87 μB. r²SCAN searched the magnetic orders from 11 collinear starts, and its best with opposed spins was then relaxed in r²SCANh, as were parallel spins. In r²SCANh it lies 0.8 meV per Yb below them, which is too little to rank them. In r²SCAN itself, the best order with opposed spins lies 3.2 meV per Yb below parallel spins.", "r²SCAN had relaxed the crystal to 24.66 Å³ per atom.", "Band gap (r²SCANh): 1.17 eV, direct. That is in the zone of the magnetic cell, which is twice as large as the crystal's primitive cell and folds its bands. On this structure r²SCAN's gap is 0.25 eV, and direct."]}, "run_times": {"this_calculation": ["r²SCAN single point, 8 runs (14 atoms): from 13 s (36 k-points, light settings) to 1.8 min (36 k-points, spin-polarised) on 4 vCPUs, summing to 7.2 min.", "r²SCAN single point, 17 runs (spin-polarised): from 17 s (14 atoms, 36 k-points, light settings) to 5.5 min (28 atoms, 64 k-points) on 16 vCPUs, summing to 19 min.", "r²SCAN relaxation, 3 runs (14 atoms, spin-polarised): from 53 s (30 k-points, 5 steps) to 8.3 min (120 k-points, 16 steps) on 16 vCPUs (AMD EPYC), summing to 10 min.", "r²SCANh single point, 2 runs (28 atoms, spin-polarised): 10 min (12 k-points) and 12 min (15 k-points) on 32 vCPUs (AMD EPYC).", "r²SCANh single point (14 atoms, 30 k-points, spin-polarised): 6.0 min on 16 vCPUs (AMD EPYC).", "r²SCANh relaxation (28 atoms, 15 k-points, spin-polarised, 6 steps): 57 min on 32 vCPUs (AMD EPYC).", "r²SCANh relaxation (14 atoms, 30 k-points, spin-polarised, 6 steps): 27 min on 16 vCPUs (AMD EPYC).", "r²SCAN single point with band energies, 2 runs (28 atoms, 64 k-points, spin-polarised): 7.5 min (bands at 38 k-points) and 8.9 min (bands at 129 k-points) on 16 vCPUs (AMD EPYC).", "r²SCANh single point with band energies (28 atoms, 12 k-points, bands at 3 k-points, spin-polarised): 12 min on 32 vCPUs (AMD EPYC).", "Together these used 70 vCPU-hours."]}}